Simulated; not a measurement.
{"formula": "YFe2Al", "space_group": "Pmma", "property": "optical response and colour of a metal", "method": {"name": "r²SCAN", "program": "dft", "known_error": "In our tests on 21 metals, its reflectance near 633 nm missed the measured one by 4 percentage points in the median, but by 19 to 28 in copper, TiN and AuAl₂, and in an earlier test by 38 in VN."}, "notes": ["The spectrum is that of independent particles, without local fields or spin–orbit coupling. The free electrons' damping isn't calculated, but taken as 0.1 eV. The transitions between bands are smeared by 0.1 eV, and their lifetimes, which would smooth peaks and dips, are left out.", "A reflectance is a flat surface's at normal incidence, and the colour is that of its mirror reflection in daylight. They and ε are means over polarisations. The film is free-standing and has that mean ε, and the sunlight is AM1.5G. The sphere is far smaller than the wavelength, and a value for a range is a mean over photon energy.", "These are the figures of the magnetic order that is given, and can change much with that order. The plasma energy and colour can be far off if the moments are false.", "The lowest plasmon is taken as the first energy at which ε₁ rises through zero with an ε₂ under 2, or under 5 if that zero is sharp. The strongest peak of energy loss can lie far higher. Over 8 eV ε₁ often grazes zero, so the plasmon can be many eV wide, and another zero could have counted. Its energy hasn't been tested against measurement.", "The remaining notes are on the crystal's structure and ground state.", "r²SCAN puts the magnetic metals Cr, Fe and Co too low in energy beside many of their compounds, so one that has been made can seem unstable, most of all where that element is among its competing phases.", "r²SCAN can give a metal moments that are too large, or that the real one lacks, and can choose the wrong order."], "caution": "The crystal's structure or ground state is in some doubt; see the notes after the results.", "values": {"unscreened_plasma_energy_of_free_electrons_eV": 3.38, "least_unscreened_plasma_energy_over_polarisations_eV": 2.89, "polarisation_of_plasmon_and_onset": "along b", "lowest_plasmon_eV": 14.66, "interband_onset_eV": null, "reflectance_percent": {"450 nm": 52, "550 nm": 52, "633 nm": 53, "650 nm": 54}, "permittivity_at_633_nm": {"ε1": 0.37, "ε2": 19}, "interband_ε2": {"0.5 eV": 61, "0.75 eV": 49, "1 eV": 39, "1.25 eV": 26, "1.5 eV": 23, "2 eV": 19, "3 eV": 14, "5 eV": 6.1}, "colour_CIELAB": {"L*": 78, "a*": 0, "b*": 0, "C*": 0}, "sunlight_absorbed_by_an_opaque_piece_percent": 42, "daylight_through_a_10_nm_film_percent": 24, "width_of_hyperbolic_range_eV": 0.0, "absorption_of_a_small_sphere_in_water_um2_per_um3": {"400 to 700 nm": 15, "700 to 1350 nm": 5.5}, "mean_interband_ε2_from_800_to_2500_nm": 38}, "structure": {"cell": {"a": 5.029, "b": 3.969, "c": 6.954}, "sites": [["Y", "2e", 0.25, 0, 0.3142], ["Fe", "2b", 0, 0.5, 0], ["Fe", "2e", 0.25, 0, 0.9047], ["Al", "2f", 0.25, 0.5, 0.6715]], "relaxed_in": "r²SCAN", "starting_structure": "a calculated one, made by putting other elements into a structure from the Materials Project or the Crystallography Open Database and relaxing it with the learned potential PET-OMat"}, "ground_state": {"method": "r²SCAN", "program": "dft", "energy_above_hull_meV_per_atom": 3, "magnetic_order": "ferromagnetic", "kind_of_order_is_decided_in_this_method": false}, "notes_on_the_results": {"notes": ["The free electrons' plasma energy is 3.38 eV (3.4 along a, 3.8 along b and 2.9 along c). The plasmon is given for light polarised along b, where the crystal conducts best. That polarisation's ε₁ first rises through zero at 0.65 eV, but with an ε₂ of 54 that is too damped to count as a plasmon. The lowest zero that is sharp, or has little loss, is the plasmon at 14.66 eV.", "For light polarised along b, the ε₂ of the transitions between bands is already over 1 at 0.3 eV, the lowest energy that is looked at, so no onset is given. A clear window, in which it stays under 1 just above the plasmon, is looked for only where the plasmon lies under 5 eV.", "At 633 nm, by axis, ε is 3.7 + 24i along a, −1.3 + 18i along b and −1.3 + 16i along c. Depending on the polarisation, it reflects 54% along a, 53% along b and 51% along c, a contrast of 3 points.", "The absorption of a small sphere of it in water has no strong, clear peak between 0.5 and 5 eV, but rises to 85 μm² per μm³ by 5 eV. The sphere's plasmon needs ε₁ near −3.5 and a small ε₂.", "From 1.30 eV to 3.07 eV, ε₁ is negative for one polarisation and positive for another, and that is the widest of several such stretches. But to count as hyperbolic it has to be larger in size than ε₂ in both, and no such range is 0.05 eV wide. Within that stretch it comes nearest at 1.57 eV, where ε is 4.8 + 20i along a, −5.2 + 21i along b and −1.4 + 27i along c.", "The remaining notes are on the crystal's structure and ground state.", "The magnetic order is undecided, since the lowest states are too close to rank with confidence."]}, "run_times": {"this_property": ["r²SCAN single point with independent-particle optics (8 atoms, 660 k-points, 72 empty bands, k·p interpolation between the k-points, spin-polarised): 15 min on 16 vCPUs (AMD EPYC)."]}}